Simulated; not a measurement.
{"formula": "BaP2O6", "space_group": "P2_1/c", "property": "vacancy", "of": {"defect": "O vacancy", "site": ["O", "4e", 0.2901, 0.0302, 0.8174], "charge": 0}, "method": {"name": "r²SCAN supercell, relaxed in a fixed cell", "program": "dft", "known_error": "In 25 pure metals the vacancy's energy was 0.3 eV from the measured one on average and up to 1.1 eV off, and O's in twelve oxides 0.8 eV and up to 1.9; no alloy or metallic compound was checked, and of magnetic compounds only two oxides, whose O vacancies were 0.3 and 0.9 eV too high."}, "notes": ["It is in a supercell of 72 atoms that repeats every 10.2 Å.", "In the compound the chemical potential of O is at most its element's, and wherever it is lower, the vacancy costs less by as much.", "Only the neutral defect was calculated, though in a crystal with a gap a charged one may cost less.", "An element's sites are numbered in the order in which the structure lists them.", "The remaining notes are on the crystal's structure and ground state.", "The gap in r²SCAN is typically 20 to 30% too narrow, by our tests."], "values": {"formation_energy_with_its_atom_put_in_its_element_eV": 4.21, "the_same_with_no_atom_moved_eV": 4.6, "element_as": "O₂ molecules", "change_of_net_moment_muB": 0.0}, "structure": {"cell": {"a": 7.539, "b": 6.932, "c": 11.783, "beta": 124.72}, "sites": [["Ba", "4e", 0.1805, 0.0967, 0.3236], ["P", "4e", 0.2069, 0.7045, 0.5781], ["P", "4e", 0.4565, 0.6068, 0.3363], ["O", "4e", 0.0648, 0.6836, 0.6281], ["O", "4e", 0.1134, 0.7255, 0.9357], ["O", "4e", 0.2901, 0.0302, 0.8174], ["O", "4e", 0.3171, 0.0029, 0.1021], ["O", "4e", 0.4069, 0.6591, 0.1849], ["O", "4e", 0.4985, 0.7087, 0.9128]], "relaxed_in": "r²SCAN", "starting_structure": "a measured one from the Crystallography Open Database"}, "ground_state": {"method": "r²SCAN", "program": "dft", "energy_above_hull_meV_per_atom": 0, "magnetic_order": "none"}, "notes_on_the_results": {"notes": ["Of the sites that DFT relaxed, the cheapest is O3.", "Relaxing moves the nearest atom, P, by 0.10 Å inwards.", "The crystal's gap in r²SCAN is 6.39 eV, and the vacancy leaves 2.0 electrons in it, about 1.1 eV above the valence band.", "A learned potential (PET-OMat) gave DFT its first guesses, and found no other low minimum by pushing the atoms around this vacancy. Also relaxed: O4, 0.03 eV higher (its largest move is O's 0.56 Å, its shortest new contact is P–P at 2.28 Å and its highest filled level lies about 0.3 eV above the valence band); O2, 0.08 eV higher (its largest move is O's 0.15 Å and its highest filled level lies about 1.0 eV above the valence band); O5, 0.10 eV higher (its largest move is O's 0.77 Å, its shortest new contact is P–P at 2.22 Å and its highest filled level lies about 0.4 eV above the valence band); O6, 0.14 eV higher; O1, 0.19 eV higher."]}, "run_times": {"this_property": ["The learned potential PET-OMat, relaxations of a supercell with a vacancy (71 atoms, 6 defect positions): 5.0 min on 16 vCPUs (AMD EPYC).", "r²SCAN relaxation in a fixed cell, 9 runs (9 k-points): from 34 s (71 atoms, 7 steps) to 59 s (71 atoms, 12 steps) on 16 vCPUs (AMD EPYC), summing to 6.3 min.", "r²SCAN single point, 28 runs: from 11 s (36 atoms, 32 k-points) to 48 s (71 atoms, 9 k-points, spin-polarised) on 16 vCPUs (AMD EPYC), summing to 15 min.", "r²SCAN single point (36 atoms, 18 k-points): 21 s on 4 vCPUs (AMD EPYC).", "Together these used 6.9 vCPU-hours.", "Its runs, timed or not, include those on the perfect crystal, but not any shared ones behind its element's energy."]}}